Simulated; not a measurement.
{"formula": "ScRuH3", "space_group": "Cmc2_1", "property": "refractive index and optical absorption", "method": {"name": "r²SCAN by independent particles, moved to HSE06's gap, without excitons, local fields, phonons or spin–orbit coupling", "program": "dft"}, "notes": ["The onsets share the error of HSE06's gap. In our tests on 13 compounds of Ru, Rh or Os without moments, to which it gave under 2.3 eV, HSE06's gap was always wider than the measured one, by 0.35 eV on average.", "Coordinates of k are in the reciprocal axes of the conventional cell."], "caution": "Some of these results are doubtful; see the notes after them.", "values": {"refractive_index_at_long_wavelengths": 3.61, "electronic_permittivity": 13.0, "refractive_index_at_589_nm": 4.3, "refractive_index_at_589_nm_by_polarisation": {"along a": 4.25, "along b": 4.36, "along c": 4.35}, "birefringence_at_long_wavelengths": 0.206, "birefringence_at_589_nm": 0.113, "abbe_number": null, "onset_of_direct_absorption_at_1_per_μm_eV": 1.71, "onset_above_band_gap_eV": 0.16, "onset_of_direct_absorption_at_10_per_μm_eV": 1.93, "direct_absorption_at_589_nm_per_μm": 14, "efficiency_of_an_ideal_solar_cell_0.5_μm_thick_by_direct_absorption_percent": 25.1}, "structure": {"cell": {"a": 3.295, "b": 11.264, "c": 4.675}, "sites": [["Sc", "4a", 0, 0.1343, 0], ["Ru", "4a", 0, 0.4172, 0.0034], ["H", "4a", 0, 0.0496, 0.5834], ["H", "4a", 0, 0.3091, 0.2485], ["H", "4a", 0, 0.3094, 0.7542]], "relaxed_in": "r²SCAN", "starting_structure": "a calculated one from the Alexandria database"}, "ground_state": {"method": "r²SCAN", "program": "dft", "energy_above_hull_meV_per_atom": 0, "magnetic_order": "none"}, "notes_on_the_results": {"notes": ["The shift to HSE06's gap, of 0.89 eV, is probably set by d or f levels. It would then be false for the other transitions, and this spectrum far from the real one.", "Every transition is moved up by 0.89 eV, which makes the least direct gap 1.71 eV, as in HSE06. The band gap in HSE06 is 1.54 eV, and without phonons nothing is absorbed between the two.", "The transition across r²SCAN's least direct gap, at a point near k = (0.48, 0.18, 0), is weak: its Kane energy 2|p|²/m is 0.10 eV, as a mean over polarisations (0.14 along a, 0.17 along b and 0.00 along c). The first transition at that point whose mean Kane energy is 1 eV or more lies 1.77 eV higher.", "Some polarisation reaches 1 per μm at 1.71 eV, and at 1.82 eV all of them do, a spread of 0.12 eV. By axis, it is first reached at 1.71 eV along a, 1.71 eV along b and 1.82 eV along c.", "Up to 9 eV, the mean ε₂, smoothed by 0.1 eV, has peaks of 18 at 3.2 eV and 21 at 3.9 eV.", "Light of 589 nm lies above the direct gap, so the index there is the real part of a complex one, which we haven't tested and which can change fast with the wavelength. The mean index doesn't rise from 656 nm to 486, where it is 4.49 and 4.37, so it has no Abbe number.", "Sunlight (AM1.5G) offers 27.5 mA/cm² above the band gap of 1.54 eV, of which a film 500 nm thick on a mirror, with no reflection at its front, absorbs 22.0 by direct transitions. With only the radiative loss of a perfect absorber with that gap, a film's efficiency would be 25.1%. That is as uncertain as the absorption near the edge.", "The shift exceeds the gap that it corrects, so the strength of the absorption near the edge is uncertain.", "The remaining notes are on the crystal's structure and ground state.", "At its size, the gap in r²SCAN is typically 20 to 40% too narrow, by our tests, and can be under half the real one."], "on_the_method": {"known_error": "In our test on pyrite, in which so large a shift was set by d levels, this method put the edge of absorption over 1 eV too high."}}, "run_times": {"this_property": ["HSE06 single point with band energies (10 atoms, 162 k-points, bands at 9 k-points): 21 s on 16 vCPUs (Intel Xeon).", "r²SCAN single point with independent-particle optics (10 atoms, 384 k-points, 74 bands, k·p interpolation between the k-points): 72 s on 4 vCPUs (Intel Xeon).", "r²SCAN single point with independent-particle optics (10 atoms, 384 k-points, 1 k-point for the optics, 33 empty bands): 32 s on 4 vCPUs (Intel Xeon).", "Together these used 13 vCPU-minutes."]}}